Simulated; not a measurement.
{"formula": "Y6PTe5", "space_group": "C2/m", "property": "optical response and colour of a metal", "method": {"name": "r²SCAN+rVV10", "program": "dft", "known_error": "In our tests on 21 metals, its reflectance near 633 nm missed the measured one by 4 percentage points in the median, but by 19 to 28 in copper, TiN and AuAl₂, and in an earlier test by 38 in VN."}, "notes": ["The spectrum is that of independent particles, without local fields or spin–orbit coupling. The free electrons' damping isn't calculated, but taken as 0.1 eV. The transitions between bands are smeared by 0.1 eV, and their lifetimes, which would smooth peaks and dips, are left out.", "A reflectance is a flat surface's at normal incidence, and the colour is that of its mirror reflection in daylight. They and ε are means over polarisations. The film is free-standing and has that mean ε, and the sunlight is AM1.5G. The sphere is far smaller than the wavelength, and a value for a range is a mean over photon energy. The dip is the lowest clear local minimum from 390 to 750 nm, and its place is only rough.", "The lowest plasmon is taken as the first energy at which ε₁ rises through zero with an ε₂ under 2, or under 5 if that zero is sharp. The strongest peak of energy loss can lie far higher. Over 8 eV ε₁ often grazes zero, so the plasmon can be many eV wide, and another zero could have counted. Its energy hasn't been tested against measurement."], "structure": {"cell": {"a": 7.452, "b": 12.901, "c": 7.423, "beta": 109.39}, "sites": [["Y", "4i", 0.218, 0, 0.7676], ["Y", "8j", 0.2225, 0.1487, 0.2248], ["P", "2a", 0, 0, 0], ["Te", "2d", 0, 0.5, 0.5], ["Te", "4g", 0, 0.3354, 0], ["Te", "4h", 0, 0.1766, 0.5]], "relaxed_in": "r²SCAN+rVV10", "starting_structure": "a guess, made by putting other elements into another crystal's structure, and relaxing or resizing it with learned potentials"}, "values": {"unscreened_plasma_energy_of_free_electrons_eV": 2.37, "least_unscreened_plasma_energy_over_polarisations_eV": 2.2, "polarisation_of_plasmon_and_onset": "in the direction in which the crystal conducts best", "lowest_plasmon_eV": 16.06, "interband_onset_eV": null, "reflectance_percent": {"450 nm": 19, "550 nm": 19, "633 nm": 29, "650 nm": 32}, "permittivity_at_633_nm": {"ε1": 0.32, "ε2": 4.8}, "dip_in_reflectance": {"wavelength_nm": 480, "reflectance_percent": 18}, "interband_ε2": {"0.5 eV": 38, "0.75 eV": 30, "1 eV": 25, "1.25 eV": 19, "1.5 eV": 9.1, "2 eV": 4.5, "3 eV": 3.2, "5 eV": 10}, "colour_CIELAB": {"L*": 53, "a*": 9, "b*": 4, "C*": 9}, "sunlight_absorbed_by_an_opaque_piece_percent": 58, "daylight_through_a_10_nm_film_percent": 66, "width_of_hyperbolic_range_eV": 0.0, "absorption_of_a_small_sphere_in_water_um2_per_um3": {"400 to 700 nm": 17, "700 to 1350 nm": 12}, "mean_interband_ε2_from_800_to_2500_nm": 24}, "ground_state": {"method": "r²SCAN+rVV10", "program": "dft", "energy_above_hull_meV_per_atom": 0, "magnetic_order": "none"}, "notes_on_the_results": {"notes": ["The free electrons' plasma energy is 2.37 eV (2.7 at 36° from a, 2.2 along b and 2.2 at 16° from c). The plasmon is given for light polarised in the direction in which the crystal conducts best. That polarisation's ε₁ first rises through zero at 0.53 eV, but with an ε₂ of 26 that is too damped to count as a plasmon. The lowest zero that is sharp, or has little loss, is the plasmon at 16.06 eV.", "Up to 8 eV, the mean ε₂ of the transitions between bands has local peaks of 41 at 0.6 eV and 10 at 5.4 eV. For light polarised in the direction in which the crystal conducts best, the ε₂ of the transitions between bands is already over 1 at 0.3 eV, the lowest energy that is looked at, so no onset is given. A clear window, in which it stays under 1 just above the plasmon, is looked for only where the plasmon lies under 5 eV.", "At 633 nm, by axis, ε is −0.39 + 4.6i at 26° from c, 0.07 + 4.4i along b and 1.3 + 5.4i at 45° from a.", "Between 0.5 and 5 eV, a small sphere of it in water absorbs with its most prominent peak at 1.84 eV, where its cross-section for each volume is 29 μm² per μm³ and ε is −1.4 + 5.0i for the polarisation that absorbs most. The sphere's plasmon needs ε₁ near −3.5 and a small ε₂.", "From 0.60 eV to 1.10 eV, ε₁ is negative for one polarisation and positive for another, and that is the widest of several such stretches. But to count as hyperbolic it has to be larger in size than ε₂ in both, and no such range is 0.05 eV wide. Within that stretch it comes nearest at 0.77 eV, where ε is −13 + 33i at 30° from a and 9.7 + 24i at 50° from c."]}, "run_times": {"this_property": ["r²SCAN+rVV10 single point with independent-particle optics (12 atoms, 192 k-points, 199 bands, k·p interpolation between the k-points): 74 s on 16 vCPUs (AMD EPYC)."]}}